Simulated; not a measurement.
{"formula": "SrAl4O7", "space_group": "C2/c", "property": "point defect", "of": {"defect": "interstitial O"}, "method": {"name": "HSE06 supercell at one k-point, with the atoms held where r²SCAN left them after a search in PBEsol, and corrected for its size", "program": "VASP 6.6.1, with our DFT code for the band gap and the permittivities, and pydefect 0.10.1 for the correction", "known_error": "This sort of defect wasn't checked systematically, but donors' levels deeper than 0.1 eV were 0.3 eV from measured ones on average, and anion vacancies' 0.5 eV."}, "notes": ["Charges from 0 to −2 were calculated, in a supercell of 96 atoms whose images lie 10.6 Å apart. There, at one mean-value k-point, away from Γ, VASP relaxed nine defect structures with PBEsol, and then, with r²SCAN, the best at each charge that the defect held. A relaxation stops, often at its first step in the second functional, once it is predicted to gain under 4 meV more in the first or 8 meV in the second, and that gain is counted. One that runs out of steps may have up to 50 meV left. The size correction (after Kumagai and Oba) uses a static permittivity of 5.8 to 9.1 by axis.", "Each charge's spin was chosen at a k-point that splits degenerate levels, and in PBEsol unless another came close there, so a higher one may be the true one. Only its likeliest places were calculated, so a lower one may have been missed. Only the nearest neighbours are listed, so longer bonds may be left out.", "The remaining notes are on the crystal's structure and ground state.", "The gap in r²SCAN is typically 20 to 30% too narrow, by our tests."], "caution": "Some of these results are doubtful; see the notes after them.", "structure": {"cell": {"a": 13.059, "b": 9.03, "c": 5.549, "beta": 106.18}, "sites": [["Sr", "4e", 0, 0.1894, 0.25], ["Al", "8f", 0.1215, 0.4402, 0.7654], ["Al", "8f", 0.1685, 0.0867, 0.7942], ["O", "4e", 0, 0.475, 0.25], ["O", "8f", 0.119, 0.0377, 0.045], ["O", "8f", 0.1249, 0.259, 0.6704], ["O", "8f", 0.1903, 0.445, 0.0971]], "relaxed_in": "r²SCAN", "starting_structure": "a measured one from the Crystallography Open Database"}, "values": {"host_band_gap_eV": 5.55, "stable_charges": [0, -1, -2], "further_charges_may_be_stable": true, "transition_levels": [{"charges": "0/-1", "above_valence_band_eV": 2.46, "below_conduction_band_eV": 3.09}, {"charges": "-1/-2", "above_valence_band_eV": 2.7, "below_conduction_band_eV": 2.85}]}, "ground_state": {"method": "r²SCAN", "program": "our DFT code", "energy_above_hull_meV_per_atom": 13, "magnetic_order": "none"}, "notes_on_the_results": {"notes": ["VASP then ran HSE06 on three of the defect's structures and on the perfect cell, with the atoms held. Those are the states that were stable in r²SCAN or might become so, and the hybrid hasn't tested any other charge. The valence-band top is the perfect cell's highest level, moved by r²SCAN's step from its k-point to the true top, and the gap of 5.5 eV is HSE06's by our DFT code.", "As the Fermi level rises through the gap, the defect's charge goes from 0 to −1, then −2. (0/−1) lies 2.46 eV above the valence-band top and 3.09 eV below the conduction-band bottom. (−1/−2) lies 2.70 eV above the valence-band top and 2.85 eV below the conduction-band bottom. No positive state was found to be stable in the gap.", "Counting from the valence-band top, the study from r²SCAN's energies, in the same gap, has (0/−1) at 2.26 eV; (−1/−2) at 2.75 eV.", "At a charge of −2, it has 3 Al at 1.80 to 1.94 Å, and one O atom has moved 0.9 Å away from it. At a charge of −1, with one unpaired electron and 93% of the atoms' spin on two O, it has 2 Al at 1.82 to 1.87 Å and 1 O at 2.08 Å, and one O atom has moved 1.1 Å away from it. At a charge of 0, it has 1 O at 1.58 Å and 1 Al at 1.85 Å, and one O atom has moved 0.9 Å away from it.", "At a charge of 0, HSE06 leaves a force of 1.1 eV/Å, net of any in the perfect cell, on an atom, so that state might gain up to some tenths of an eV by relaxing.", "No run was made at a positive charge, since the search stops where PBEsol shows no level of the defect's own for more holes, so such a state isn't ruled out.", "HSE06 often makes so wide a gap too narrow, by a few tenths of an eV or, in the widest, by over 2 eV, so levels may lie further from one edge or both than is given, and one just inside the true gap may be missed."]}, "run_times": {"this_property": ["Our DFT code, r²SCAN single point (24 atoms, 32 k-points): 7 s on 4 vCPUs (AMD EPYC 9R45).", "Our DFT code, HSE06 single point (24 atoms, 24 k-points): 47 s on 16 vCPUs (AMD EPYC).", "Our DFT code, r²SCAN single point with band energies (24 atoms, 60 k-points, bands at 4 k-points): 12 s on 4 vCPUs (AMD EPYC).", "Our DFT code, r²SCAN DFPT Γ-point phonons, permittivity and Born charges with their ground state (24 atoms, 32 k-points, further k-points of its own for the field's response): 2.1 min on 4 vCPUs (Intel Xeon 6975P-C).", "pydefect, finite-size charge corrections, 8 runs: 2 to 3 s each on 4 vCPUs, summing to 19 s.", "Its runs, timed or not, include those on the perfect crystal, and the semilocal search for the defect's structures."]}}